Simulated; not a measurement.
{"formula": "Sc2CoIn", "space_group": "P4/mmm", "property": "plasma frequency and Fermi velocity", "method": {"name": "r²SCAN", "program": "The DFT code and BoltzTraP2 26.3.1", "known_error": "In our tests on 28 metals, its plasma frequencies missed the measured ones by 13% in the median and were mostly too high, most of all in the magnets Fe and FeSn, at 1.7 and 2.6 times the measured."}, "notes": ["BoltzTraP2 interpolated the bands from 252 irreducible k-points. The sums over the Fermi surface are at 300 K, without spin–orbit coupling. The plasma frequency is Drude's, unscreened. All electrons are taken to have one mean free path λ, which isn't calculated. Correlations that make electrons heavier are left out.", "These are the figures of the magnetic order that is given, and can change much with that order.", "The remaining notes are on the crystal's structure and ground state.", "r²SCAN can give a metal moments that are too large, or that the real one lacks, and can choose the wrong order."], "caution": "The crystal's structure or ground state is in some doubt; see the notes after the results.", "structure": {"cell": {"a": 3.276, "c": 7.12}, "sites": [["Sc", "2g", 0, 0, 0.2111], ["Co", "1c", 0.5, 0.5, 0], ["In", "1d", 0.5, 0.5, 0.5]], "relaxed_in": "r²SCAN", "starting_structure": "a calculated one from the Open Quantum Materials Database"}, "values": {"plasma_frequency_eV": 4.03, "rms_fermi_velocity_1e5_m_per_s": 5.21, "resistivity_times_mean_free_path_1e-16_ohm_m2": 16.9, "lowest_plasma_frequency_eV": 3.15, "highest_plasma_frequency_eV": 4.4, "resistivity_times_mean_free_path_along_best_axis_1e-16_ohm_m2": 14.0, "resistivity_times_mean_free_path_along_worst_axis_1e-16_ohm_m2": 28.9, "spin_polarisation_of_current_percent": 39}, "ground_state": {"method": "r²SCAN", "program": "dft", "energy_above_hull_meV_per_atom": 0, "magnetic_order": "ferromagnetic", "kind_of_order_is_decided_in_this_method": false}, "notes_on_the_results": {"notes": ["The plasma frequency is 4.40 eV in the ab plane and 3.15 along c, with a root mean square of 4.03.", "The resistivity times λ is 14.0 × 10⁻¹⁶ Ω m² in the ab plane and 28.9 along c, with a harmonic mean of 16.9.", "The mean plasma frequency is 3.35 eV for the majority spin and 2.23 eV for the minority spin, which add in squares. In these sums the two spins have 0.20 and 0.24 states per eV and atom, with root-mean-square velocities of 6.48 and 3.89 × 10⁵ m/s. With one relaxation time, the current's spin polarisation is 39%, in favour of the majority spin.", "The remaining notes are on the crystal's structure and ground state.", "The magnetic order is undecided, since the lowest states are too close to rank with confidence."]}, "run_times": {"this_property": ["r²SCAN single point with band energies, 3 runs (4 atoms, 2,700 k-points, spin-polarised): from 11 s (bands at 105 k-points) to 28 s (bands at 252 k-points) on 16 vCPUs (AMD EPYC), summing to 51 s.", "BoltzTraP2, band interpolation and Boltzmann transport, 2 runs (4 atoms, 7 bands): 14 s (105 irreducible k-points) and 17 s (252 irreducible k-points) on 4 vCPUs (Intel Xeon).", "Together these used 16 vCPU-minutes."]}}